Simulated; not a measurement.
{"formula": "LaFe2SiC", "space_group": "Cmcm", "property": "magnetocrystalline anisotropy and orbital moments", "method": {"name": "r²SCAN with spin–orbit coupling, in the projected form, by second variation, summed by tetrahedra, without the spins' canting", "program": "dft", "known_error": "On 20 ferromagnetic metals in our tests, given their measured structures and orders, it had the measured easy direction for 16 and the anisotropy constant within a factor of two for 10, but another order can reverse its sign. r²SCAN has no unique form for spins that can tilt. On 60 random magnets with small cells, in the DFT code but with smearing, older PAW data and coarser k-meshes, the spin–orbit part in its multicollinear form, which we trust less, differed from the projected form's by a median of 21%, and had the other sign for 6."}, "notes": ["The anisotropy is for 0 K, and includes the dipolar energy. We haven't tested the orbital moments against measurements.", "The remaining notes are on the crystal's structure and ground state.", "r²SCAN puts the magnetic metals Cr, Fe and Co too low in energy beside many of their compounds, so one that has been made can seem unstable, most of all where that element is among its competing phases.", "r²SCAN can give a metal moments that are too large, or that the real one lacks, and can choose the wrong order."], "structure": {"cell": {"a": 3.931, "b": 10.832, "c": 7.089}, "sites": [["La", "4c", 0, 0.4552, 0.25], ["Fe", "8f", 0, 0.1682, 0.0613], ["Si", "4c", 0, 0.7337, 0.25], ["C", "4a", 0, 0, 0]], "relaxed_in": "r²SCAN", "starting_structure": "a calculated one from the Alexandria database"}, "values": {"anisotropy_constant_MJ_per_m3": 2.04, "anisotropy_energy_meV_per_magnetic_atom": 0.48, "easy_axis": "b", "hard_axis": "c", "direction_is_clear_of_the_k_point_error": true, "orbital_moments_μB": {"spins along b": {"Fe": 0.086, "Si": -0.004}, "spins along a": {"Fe": 0.045, "Si": -0.004}}}, "ground_state": {"method": "r²SCAN", "program": "dft", "energy_above_hull_meV_per_atom": 82, "magnetic_order": "antiferromagnetic"}, "notes_on_the_results": {"notes": ["In the calculated order, spins are parallel out to 2.78 Å, and opposed in all of the Fe–Fe pairs at 3.75 Å and in none at 3.93 Å. The real crystal's pattern can be another.", "Spin–orbit coupling is added to the collinear state by second variation. In r²SCAN the spin moments within atomic spheres are Fe ±2.19, Si ±0.12 μB.", "The easiest direction is b. Spins along a cost 0.48 meV per magnetic atom more, and along c, the hardest, 0.72. The barrier between the first two is K = 2.04 MJ/m³, to within about 0.03 from the k-points and how they are summed.", "In meV per magnetic atom, the energy along a less that along b is made of +0.52 from spin–orbit coupling in second variation with smearing, +0.01 from removing the smearing and −0.05 from the dipolar fields between the atoms (without a sample's shape). Half the change in each element's spin–orbit energy is La +0.05, Fe +0.45, Si +0.01, C +0.00. That splits what two elements cause together equally between them, and would add up to the first part if second order were exact.", "Orbital moments are means over a site's atoms, projected on orthogonalised (Löwdin) atomic orbitals, in second variation, and positive where parallel to the atom's spin.", "The dipolar part is summed over the spin density of the run without spin–orbit coupling. It leaves out each atom's field on itself, taking an atom to be all the points that lie nearest to it. With touching spheres as the atoms, it would be −0.06 meV per magnetic atom, in place of −0.05.", "In its projected form, r²SCAN sees the spin density only along the direction that is being tested, so a tilt of the spins away from that direction has no exchange field. Symmetry lets the spins cant when they lie along some of these directions. The projected form leaves out the energy of that canting, which can exceed the whole anisotropy, and reverse its sign.", "The finest k-mesh has 1,152 points. The directions' energies are summed on it by tetrahedra, which have no smearing but converge more slowly with the k-mesh. The density, the spin and orbital moments and the elements' shares have a Gaussian smearing of 0.1 eV. The PAW data and the cutoff, of 561 eV, are the defaults of the DFT code.", "The remaining notes are on the crystal's structure and ground state.", "Another structure of this formula, one built by analogy with a form of SmFe₂SiC, in space group Cmcm too, with much the same sites, lies 8 meV per atom below the crystal."]}, "run_times": {"this_property": ["r²SCAN single point (20 atoms, 144 k-points, spin-polarised): 30 s on 8 vCPUs (Intel Xeon).", "NumPy and SciPy, dipolar sum over the spin density: 8 s on 8 vCPUs (Intel Xeon).", "r²SCAN single point with force-theorem magnetic anisotropy, continued from the converged state (20 atoms, 144 k-points, 1,152-point k-mesh for the non-self-consistent bands, spin-polarised): 7.8 min on 8 vCPUs (Intel Xeon).", "Together these used 68 vCPU-minutes."]}}